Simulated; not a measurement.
{"material": "monolayer PtS₂ on NiAl(110)", "family": "contacts to monolayer semiconductors", "design": {"channel": "PtS2", "contact": "NiAl", "face": null}, "system": "monolayer PtS₂ on NiAl(110)", "channel": "PtS₂", "contact": "NiAl", "contact_structure": "B2", "contact_face": "(110)", "method": "One unstrained sheet on a slab of the contact, relaxed in r²SCAN+rVV10 by our DFT code, with 0.1 eV of Gaussian smearing, from a structure that the learned potential PET-MAD had chosen and relaxed. The free sheet's HSE06 band edges, with spin–orbit shifts from r²SCAN in VASP, are placed by the electrostatic potential at the sheet's innermost atoms. The values are the cells' weighted mean.", "check_against_measurements": {"summary": "Against published spectra of 18 monolayers on clean conductors (such as those of Bruix et al.), hole barriers were 0.20 eV off (root mean square, and 0.64 at worst), and the change from one channel to another 0.13 eV off, while three monolayer transistors' electron barriers (Xing et al. and Liu et al.) were 0.16 to 0.63 eV under the calculated ones. The change from one contact to another is much less sure: in those spectra it was 0.23 eV off, no better than predicting no change (0.20), and in devices, mostly of thicker flakes that were calculated as one sheet, it was 0.34 eV off against 0.42, a gain that rests on one laboratory's series, with only 5 of 14 large calculated changes measured at half their size or more. One more measured contact gave no result, as its relaxation didn't settle. A later comparison, with one spectrum each of MoSSe, WSSe, PtTe₂, phosphorene, arsenene and PbI₂ (such as that of Sakano et al.), was worse: their hole barriers were 0.38 eV off (0.73 for phosphorene), and a change of channel 0.41 eV, against 0.73 for predicting none. Beyond those, only the dichalcogenides of Mo and W, PtSe₂, InSe and GaSe were compared. The other properties, the metallic compounds and most of the other contacts weren't.", "properties": {"electron barrier": {"bar": "missed, with an error of 0.23 eV in a change of contact in spectra, against 0.20 for predicting no change, though it met the bar in devices and, over all the spectra, for a change of channel", "least_change_taken_as_resolved": "0.45 eV"}, "hole barrier": {"bar": "missed, with an error of 0.23 eV in a change of contact in spectra, against 0.20 for predicting no change, though it met the bar in devices and, over all the spectra, for a change of channel", "least_change_taken_as_resolved": "0.45 eV"}}, "failed": {"a barrier's change between two contacts, against spectra": "an error in a change of 0.23 eV, against a bar of 0.40 and 0.20 for predicting no change, though it beat that against devices"}}, "limits": "This is an ideal, clean and static contact to an undoped sheet, unlike a metal that is evaporated straight onto one. The free sheet's edges are moved rigidly, which leaves out the contact's screening of the gap and the mixing of their states. Barriers read from transistors can be far lower. Only pure Fe, Co and Ni have spin, and no charge density wave is looked for, though a contact's free top layer can relax into one. The sheet can shift one thin slab's work function by up to about 0.3 eV.", "caution": "Some of these results are doubtful; see the notes after them.", "definitions": "The electron barrier is the sheet's conduction edge less the Fermi level, and the hole barrier the Fermi level less its valence edge. The spacing is between the two facing planes of atoms. The work of separation parts the two without letting either relax.", "free_sheet": {"structure": "1T", "lattice_A": [3.523, 3.523], "ionisation_energy_eV": 6.964, "electron_affinity_eV": 4.313}, "values": {"electron_barrier_eV": 1.265, "hole_barrier_eV": 1.385, "work_function_of_slab_underside_eV": 4.911, "vacuum_level_change_on_adding_sheet_eV": 0.405, "rigid_work_of_separation_J_per_m2": 1.442, "spacing_between_outer_planes_A": 2.16}, "cells": [{"contact_thickness": "5 planes", "contact_strains": [0.0409, -0.0239], "area_A2": 129.0, "weight": 0.5, "values": {"electron_barrier_eV": 1.302, "hole_barrier_eV": 1.349, "work_function_of_slab_underside_eV": 4.91, "vacuum_level_change_on_adding_sheet_eV": 0.44, "rigid_work_of_separation_J_per_m2": 1.487, "spacing_between_outer_planes_A": 2.16}, "largest_force_eV_per_A": 0.033, "structure_from_learned_potential": {"cell_A": [[0.0, 12.205, 0.0], [-10.57, -6.103, 0.0], [0.0, 0.0, 27.004]], "symbols": ["Pt", "S", "S", "Pt", "S", "S", "Pt", "S", "S", "Pt", "S", "S", "Pt", "S", "S", "Pt", "S", "S", "Pt", "S", "S", "Pt", "S", "S", "Pt", "S", "S", "Pt", "S", "S", "Pt", "S", "S", "Pt", "S", "S", "Al", "Al", "Al", "Al", "Al", "Al", "Al", "Al", "Al", "Al", "Al", "Ni", "Ni", "Ni", "Ni", "Ni", "Ni", "Ni", "Ni", "Ni", "Ni", "Ni", "Al", "Al", "Al", "Al", "Al", "Al", "Al", "Al", "Al", "Al", "Al", "Ni", "Ni", "Ni", "Ni", "Ni", "Ni", "Ni", "Ni", "Ni", "Ni", "Ni", "Al", "Al", "Al", "Al", "Al", "Al", "Al", "Al", "Al", "Al", "Al", "Ni", "Ni", "Ni", "Ni", "Ni", "Ni", "Ni", "Ni", "Ni", "Ni", "Ni", "Al", "Al", "Al", "Al", "Al", "Al", "Al", "Al", "Al", "Al", "Al", "Ni", "Ni", "Ni", "Ni", "Ni", "Ni", "Ni", "Ni", "Ni", "Ni", "Ni", "Al", "Al", "Al", "Al", "Al", "Al", "Al", "Al", "Al", "Al", "Al", "Ni", "Ni", "Ni", "Ni", "Ni", "Ni", "Ni", "Ni", "Ni", "Ni", "Ni"], "positions_A": [[-11.918, 2.889, 18.712], [-11.907, 4.982, 19.878], [-10.269, 3.891, 17.266], [-8.415, 2.907, 18.512], [-8.408, 4.923, 19.826], [-6.57, 3.94, 17.305], [-10.153, 5.935, 18.528], [-10.09, 7.985, 19.748], [-8.332, 6.839, 17.252], [-11.889, 8.998, 18.583], [-11.84, 11.003, 19.917], [-10.15, 9.932, 17.133], [-6.6, 5.933, 18.62], [-6.651, 8.014, 19.798], [-4.808, 6.961, 17.379], [-8.336, 8.968, 18.403], [-8.299, 10.99, 19.638], [-6.577, 10.0, 16.965], [-10.133, 12.029, 18.572], [-10.089, 14.088, 19.873], [-8.499, 13.15, 17.182], [-3.094, 5.945, 18.738], [-3.111, 7.989, 20.004], [-1.358, 6.968, 17.484], [-4.865, 9.011, 18.597], [-4.947, 11.101, 19.736], [-3.074, 9.976, 17.447], [-6.621, 12.098, 18.364], [-6.678, 14.065, 19.762], [-4.77, 13.198, 17.202], [-3.093, 12.086, 18.566], [-3.083, 14.077, 19.861], [-1.368, 13.073, 17.237], [-4.857, 15.132, 18.643], [-4.871, 17.149, 19.966], [-3.119, 16.197, 17.437], [-0.006, 0.054, 15.027], [-1.94, 2.209, 15.053], [-4.78, -0.581, 15.021], [-7.71, -3.334, 15.017], [-0.96, 7.23, 15.116], [-3.844, 4.393, 15.112], [-6.712, 1.66, 15.003], [-9.611, -1.094, 15.04], [-2.872, 9.443, 15.109], [-5.771, 6.63, 15.078], [-8.633, 3.917, 15.027], [-2.377, -0.271, 14.936], [-4.335, 1.811, 15.066], [-7.188, -0.877, 14.983], [-10.112, -3.543, 14.991], [-3.384, 6.948, 14.966], [-6.268, 4.108, 15.114], [-9.065, 1.328, 15.061], [-1.45, 4.706, 14.925], [-5.328, -3.011, 14.981], [-8.195, 6.466, 15.092], [-0.404, 9.787, 15.082], [-9.128, -4.716, 13.076], [-0.48, 3.606, 13.076], [-3.363, 0.832, 13.076], [-6.246, -1.942, 13.076], [-10.089, 2.496, 13.076], [-2.402, 5.825, 13.076], [-5.285, 3.051, 13.076], [-8.168, 0.277, 13.076], [-1.441, 10.818, 13.076], [-4.324, 8.044, 13.076], [-7.207, 5.27, 13.076], [-0.961, 1.11, 13.067], [-2.883, 3.329, 13.067], [-5.765, 0.555, 13.067], [-8.648, -2.219, 13.067], [-1.922, 8.322, 13.067], [-4.804, 5.548, 13.067], [-7.687, 2.774, 13.067], [0.0, 6.102, 13.067], [-3.844, -1.664, 13.067], [-6.726, 7.767, 13.067], [-9.609, 4.993, 13.067], [-7.687, -3.329, 11.068], [-9.609, -1.11, 11.068], [-1.922, 2.219, 11.068], [-4.804, -0.555, 11.068], [-8.648, 3.883, 11.068], [-0.961, 7.212, 11.068], [-3.844, 4.438, 11.068], [-6.726, 1.664, 11.068], [-10.57, -6.102, 11.068], [-2.883, 9.431, 11.068], [-5.765, 6.657, 11.068], [-10.089, -3.606, 11.067], [-1.441, 4.716, 11.067], [-4.324, 1.942, 11.067], [-7.207, -0.832, 11.067], [-0.48, 9.708, 11.067], [-3.363, 6.935, 11.067], [-6.246, 4.161, 11.067], [-9.128, 1.387, 11.067], [-2.402, -0.277, 11.067], [-5.285, -3.051, 11.067], [-8.168, 6.38, 11.067], [-6.246, -1.942, 9.05], [-8.168, 0.277, 9.05], [-0.48, 3.606, 9.05], [-3.363, 0.832, 9.05], [-7.207, 5.27, 9.05], [-10.089, 2.496, 9.05], [-2.402, 5.825, 9.05], [-5.285, 3.051, 9.05], [-9.128, -4.716, 9.05], [-1.441, 10.818, 9.05], [-4.324, 8.044, 9.05], [-8.648, -2.219, 9.102], [0.0, 6.102, 9.102], [-2.883, 3.329, 9.102], [-5.765, 0.555, 9.102], [-9.609, 4.993, 9.102], [-1.922, 8.322, 9.102], [-4.804, 5.548, 9.102], [-7.687, 2.774, 9.102], [-0.961, 1.11, 9.102], [-3.844, -1.664, 9.102], [-6.726, 7.767, 9.102], [-4.804, -0.555, 7.0], [-6.726, 1.664, 7.0], [-9.609, -1.11, 7.0], [-1.922, 2.219, 7.0], [-5.765, 6.657, 7.0], [-8.648, 3.883, 7.0], [-0.961, 7.212, 7.0], [-3.844, 4.438, 7.0], [-7.687, -3.329, 7.0], [-10.57, -6.102, 7.0], [-2.883, 9.431, 7.0], [-7.207, -0.832, 7.153], [-9.128, 1.387, 7.153], [-1.441, 4.716, 7.153], [-4.324, 1.942, 7.153], [-8.168, 6.38, 7.153], [-0.48, 9.708, 7.153], [-3.363, 6.935, 7.153], [-6.246, 4.161, 7.153], [-10.089, -3.606, 7.153], [-2.402, -0.277, 7.153], [-5.285, -3.051, 7.153]]}, "structure_after_dft": {"cell_A": [[0.0, 12.205, 0.0], [-10.57, -6.103, 0.0], [0.0, 0.0, 27.004]], "symbols": ["Pt", "S", "S", "Pt", "S", "S", "Pt", "S", "S", "Pt", "S", "S", "Pt", "S", "S", "Pt", "S", "S", "Pt", "S", "S", "Pt", "S", "S", "Pt", "S", "S", "Pt", "S", "S", "Pt", "S", "S", "Pt", "S", "S", "Al", "Al", "Al", "Al", "Al", "Al", "Al", "Al", "Al", "Al", "Al", "Ni", "Ni", "Ni", "Ni", "Ni", "Ni", "Ni", "Ni", "Ni", "Ni", "Ni", "Al", "Al", "Al", "Al", "Al", "Al", "Al", "Al", "Al", "Al", "Al", "Ni", "Ni", "Ni", "Ni", "Ni", "Ni", "Ni", "Ni", "Ni", "Ni", "Ni", "Al", "Al", "Al", "Al", "Al", "Al", "Al", "Al", "Al", "Al", "Al", "Ni", "Ni", "Ni", "Ni", "Ni", "Ni", "Ni", "Ni", "Ni", "Ni", "Ni", "Al", "Al", "Al", "Al", "Al", "Al", "Al", "Al", "Al", "Al", "Al", "Ni", "Ni", "Ni", "Ni", "Ni", "Ni", "Ni", "Ni", "Ni", "Ni", "Ni", "Al", "Al", "Al", "Al", "Al", "Al", "Al", "Al", "Al", "Al", "Al", "Ni", "Ni", "Ni", "Ni", "Ni", "Ni", "Ni", "Ni", "Ni", "Ni", "Ni"], "positions_A": [[-11.646, 2.949, 18.696], [-11.699, 5.065, 19.811], [-10.028, 3.99, 17.201], [-8.166, 3.02, 18.528], [-8.136, 5.046, 19.773], [-6.349, 3.997, 17.277], [-9.939, 6.019, 18.49], [-9.895, 8.059, 19.663], [-8.122, 6.881, 17.194], [-11.673, 9.03, 18.468], [-11.547, 10.997, 19.822], [-9.955, 9.736, 16.92], [-6.352, 6.021, 18.542], [-6.442, 8.097, 19.718], [-4.437, 7.079, 17.312], [-8.136, 9.017, 18.311], [-8.095, 10.996, 19.596], [-6.502, 10.185, 16.774], [-9.868, 12.123, 18.642], [-9.827, 14.4, 19.985], [-8.302, 13.263, 17.205], [-2.805, 5.99, 18.698], [-2.535, 7.854, 20.136], [-1.049, 7.021, 17.522], [-4.639, 9.062, 18.634], [-4.755, 11.128, 19.709], [-2.882, 9.956, 17.475], [-6.423, 12.129, 18.367], [-6.439, 14.119, 19.74], [-4.61, 13.248, 17.187], [-2.908, 12.109, 18.507], [-2.834, 14.123, 19.768], [-1.244, 13.065, 17.06], [-4.63, 15.185, 18.604], [-4.631, 17.224, 19.874], [-2.911, 16.27, 17.306], [0.005, 0.041, 15.036], [-1.946, 2.208, 15.042], [-4.796, -0.601, 15.016], [-7.727, -3.344, 15.011], [-0.981, 7.219, 15.136], [-3.839, 4.401, 15.078], [-6.716, 1.651, 15.021], [-9.624, -1.045, 15.068], [-2.862, 9.457, 15.136], [-5.784, 6.634, 15.048], [-8.616, 3.92, 15.041], [-2.386, -0.285, 14.944], [-4.338, 1.777, 15.087], [-7.219, -0.889, 14.958], [-10.117, -3.579, 14.986], [-3.458, 7.013, 15.097], [-6.235, 4.124, 15.11], [-9.067, 1.374, 15.075], [-1.456, 4.718, 14.924], [-5.33, -3.037, 15.002], [-8.161, 6.434, 15.075], [-0.402, 9.771, 15.05], [-9.128, -4.716, 13.07], [-0.48, 3.606, 13.07], [-3.363, 0.832, 13.07], [-6.246, -1.942, 13.07], [-10.089, 2.496, 13.07], [-2.402, 5.825, 13.07], [-5.285, 3.051, 13.07], [-8.168, 0.277, 13.07], [-1.441, 10.818, 13.07], [-4.324, 8.044, 13.07], [-7.207, 5.27, 13.07], [-0.961, 1.11, 13.087], [-2.883, 3.329, 13.087], [-5.765, 0.555, 13.087], [-8.648, -2.219, 13.087], [-1.922, 8.322, 13.087], [-4.804, 5.548, 13.087], [-7.687, 2.774, 13.087], [0.0, 6.102, 13.087], [-3.844, -1.664, 13.087], [-6.726, 7.767, 13.087], [-9.609, 4.993, 13.087], [-7.687, -3.329, 11.084], [-9.609, -1.11, 11.084], [-1.922, 2.219, 11.084], [-4.804, -0.555, 11.084], [-8.648, 3.883, 11.084], [-0.961, 7.212, 11.084], [-3.844, 4.438, 11.084], [-6.726, 1.664, 11.084], [-10.57, -6.102, 11.084], [-2.883, 9.431, 11.084], [-5.765, 6.657, 11.084], [-10.089, -3.606, 11.069], [-1.441, 4.716, 11.069], [-4.324, 1.942, 11.069], [-7.207, -0.832, 11.069], [-0.48, 9.708, 11.069], [-3.363, 6.935, 11.069], [-6.246, 4.161, 11.069], [-9.128, 1.387, 11.069], [-2.402, -0.277, 11.069], [-5.285, -3.051, 11.069], [-8.168, 6.38, 11.069], [-6.246, -1.942, 9.074], [-8.168, 0.277, 9.074], [-0.48, 3.606, 9.074], [-3.363, 0.832, 9.074], [-7.207, 5.27, 9.074], [-10.089, 2.496, 9.074], [-2.402, 5.825, 9.074], [-5.285, 3.051, 9.074], [-9.128, -4.716, 9.074], [-1.441, 10.818, 9.074], [-4.324, 8.044, 9.074], [-8.648, -2.219, 9.104], [0.0, 6.102, 9.104], [-2.883, 3.329, 9.104], [-5.765, 0.555, 9.104], [-9.609, 4.993, 9.104], [-1.922, 8.322, 9.104], [-4.804, 5.548, 9.104], [-7.687, 2.774, 9.104], [-0.961, 1.11, 9.104], [-3.844, -1.664, 9.104], [-6.726, 7.767, 9.104], [-4.804, -0.555, 7.004], [-6.726, 1.664, 7.004], [-9.609, -1.11, 7.004], [-1.922, 2.219, 7.004], [-5.765, 6.657, 7.004], [-8.648, 3.883, 7.004], [-0.961, 7.212, 7.004], [-3.844, 4.438, 7.004], [-7.687, -3.329, 7.004], [-10.57, -6.102, 7.004], [-2.883, 9.431, 7.004], [-7.207, -0.832, 7.194], [-9.128, 1.387, 7.194], [-1.441, 4.716, 7.194], [-4.324, 1.942, 7.194], [-8.168, 6.38, 7.194], [-0.48, 9.708, 7.194], [-3.363, 6.935, 7.194], [-6.246, 4.161, 7.194], [-10.089, -3.606, 7.194], [-2.402, -0.277, 7.194], [-5.285, -3.051, 7.194]]}}, {"contact_thickness": "6 planes", "contact_strains": [0.0409, -0.0239], "area_A2": 129.0, "weight": 0.5, "values": {"electron_barrier_eV": 1.228, "hole_barrier_eV": 1.422, "work_function_of_slab_underside_eV": 4.912, "vacuum_level_change_on_adding_sheet_eV": 0.37, "rigid_work_of_separation_J_per_m2": 1.396, "spacing_between_outer_planes_A": 2.161}, "largest_force_eV_per_A": 0.031, "structure_from_learned_potential": {"cell_A": [[0.0, 12.205, 0.0], [-10.57, -6.103, 0.0], [0.0, 0.0, 28.978]], "symbols": ["Pt", "S", "S", "Pt", "S", "S", "Pt", "S", "S", "Pt", "S", "S", "Pt", "S", "S", "Pt", "S", "S", "Pt", "S", "S", "Pt", "S", "S", "Pt", "S", "S", "Pt", "S", "S", "Pt", "S", "S", "Pt", "S", "S", "Al", "Al", "Al", "Al", "Al", "Al", "Al", "Al", "Al", "Al", "Al", "Ni", "Ni", "Ni", "Ni", "Ni", "Ni", "Ni", "Ni", "Ni", "Ni", "Ni", "Al", "Al", "Al", "Al", "Al", "Al", "Al", "Al", "Al", "Al", "Al", "Ni", "Ni", "Ni", "Ni", "Ni", "Ni", "Ni", "Ni", "Ni", "Ni", "Ni", "Al", "Al", "Al", "Al", "Al", "Al", "Al", "Al", "Al", "Al", "Al", "Ni", "Ni", "Ni", "Ni", "Ni", "Ni", "Ni", "Ni", "Ni", "Ni", "Ni", "Al", "Al", "Al", "Al", "Al", "Al", "Al", "Al", "Al", "Al", "Al", "Ni", "Ni", "Ni", "Ni", "Ni", "Ni", "Ni", "Ni", "Ni", "Ni", "Ni", "Al", "Al", "Al", "Al", "Al", "Al", "Al", "Al", "Al", "Al", "Al", "Ni", "Ni", "Ni", "Ni", "Ni", "Ni", "Ni", "Ni", "Ni", "Ni", "Ni", "Al", "Al", "Al", "Al", "Al", "Al", "Al", "Al", "Al", "Al", "Al", "Ni", "Ni", "Ni", "Ni", "Ni", "Ni", "Ni", "Ni", "Ni", "Ni", "Ni"], "positions_A": [[-18.222, 1.132, 20.412], [-18.274, 3.112, 21.81], [-16.366, 2.248, 19.247], [-14.688, 1.149, 20.603], [-14.69, 3.126, 21.928], [-12.961, 2.165, 19.315], [-16.459, 4.172, 20.687], [-16.474, 6.215, 21.975], [-14.721, 5.229, 19.488], [-18.192, 7.188, 20.602], [-18.238, 9.273, 21.756], [-16.396, 8.206, 19.337], [-12.931, 4.166, 20.66], [-12.901, 6.197, 21.978], [-11.217, 5.186, 19.241], [-14.703, 7.21, 20.739], [-14.743, 9.276, 21.961], [-12.95, 8.229, 19.501], [-16.455, 10.277, 20.543], [-16.53, 12.327, 21.748], [-14.649, 11.266, 19.413], [-9.388, 4.139, 20.42], [-9.337, 6.142, 21.69], [-7.637, 5.16, 19.009], [-11.174, 7.199, 20.635], [-11.122, 9.26, 21.91], [-9.522, 8.279, 19.238], [-12.942, 10.265, 20.712], [-12.925, 12.339, 21.894], [-11.272, 11.234, 19.282], [-9.433, 10.256, 20.536], [-9.423, 12.282, 21.825], [-7.583, 11.269, 19.32], [-11.172, 13.297, 20.542], [-11.114, 15.339, 21.789], [-9.366, 14.2, 19.245], [0.005, 0.004, 17.06], [-1.916, 2.242, 17.123], [-4.803, -0.603, 17.129], [-7.669, -3.324, 17.02], [-0.978, 7.265, 17.026], [-3.829, 4.448, 17.105], [-6.746, 1.64, 17.074], [-9.6, -1.07, 17.033], [-2.894, 9.412, 17.081], [-5.741, 6.629, 17.018], [-8.665, 3.894, 17.023], [-2.402, -0.294, 16.948], [-4.345, 1.961, 16.974], [-7.241, -0.856, 17.126], [-10.018, -3.661, 17.088], [-3.347, 6.925, 16.943], [-6.274, 4.186, 16.961], [-9.18, 1.512, 17.104], [-1.371, 4.827, 17.094], [-5.296, -3.188, 17.09], [-8.135, 6.33, 17.011], [-0.492, 9.735, 16.949], [-9.128, -4.716, 15.083], [-0.48, 3.606, 15.083], [-3.363, 0.832, 15.083], [-6.246, -1.942, 15.083], [-10.089, 2.496, 15.083], [-2.402, 5.825, 15.083], [-5.285, 3.051, 15.083], [-8.168, 0.277, 15.083], [-1.441, 10.818, 15.083], [-4.324, 8.044, 15.083], [-7.207, 5.27, 15.083], [-0.961, 1.11, 15.073], [-2.883, 3.329, 15.073], [-5.765, 0.555, 15.073], [-8.648, -2.219, 15.073], [-1.922, 8.322, 15.073], [-4.804, 5.548, 15.073], [-7.687, 2.774, 15.073], [0.0, 6.102, 15.073], [-3.844, -1.664, 15.073], [-6.726, 7.767, 15.073], [-9.609, 4.993, 15.073], [-7.687, -3.329, 13.071], [-9.609, -1.11, 13.071], [-1.922, 2.219, 13.071], [-4.804, -0.555, 13.071], [-8.648, 3.883, 13.071], [-0.961, 7.212, 13.071], [-3.844, 4.438, 13.071], [-6.726, 1.664, 13.071], [-10.57, -6.102, 13.071], [-2.883, 9.431, 13.071], [-5.765, 6.657, 13.071], [-10.089, -3.606, 13.077], [-1.441, 4.716, 13.077], [-4.324, 1.942, 13.077], [-7.207, -0.832, 13.077], [-0.48, 9.708, 13.077], [-3.363, 6.935, 13.077], [-6.246, 4.161, 13.077], [-9.128, 1.387, 13.077], [-2.402, -0.277, 13.077], [-5.285, -3.051, 13.077], [-8.168, 6.38, 13.077], [-6.246, -1.942, 11.073], [-8.168, 0.277, 11.073], [-0.48, 3.606, 11.073], [-3.363, 0.832, 11.073], [-7.207, 5.27, 11.073], [-10.089, 2.496, 11.073], [-2.402, 5.825, 11.073], [-5.285, 3.051, 11.073], [-9.128, -4.716, 11.073], [-1.441, 10.818, 11.073], [-4.324, 8.044, 11.073], [-8.648, -2.219, 11.063], [0.0, 6.102, 11.063], [-2.883, 3.329, 11.063], [-5.765, 0.555, 11.063], [-9.609, 4.993, 11.063], [-1.922, 8.322, 11.063], [-4.804, 5.548, 11.063], [-7.687, 2.774, 11.063], [-0.961, 1.11, 11.063], [-3.844, -1.664, 11.063], [-6.726, 7.767, 11.063], [-4.804, -0.555, 9.05], [-6.726, 1.664, 9.05], [-9.609, -1.11, 9.05], [-1.922, 2.219, 9.05], [-5.765, 6.657, 9.05], [-8.648, 3.883, 9.05], [-0.961, 7.212, 9.05], [-3.844, 4.438, 9.05], [-7.687, -3.329, 9.05], [-10.57, -6.102, 9.05], [-2.883, 9.431, 9.05], [-7.207, -0.832, 9.104], [-9.128, 1.387, 9.104], [-1.441, 4.716, 9.104], [-4.324, 1.942, 9.104], [-8.168, 6.38, 9.104], [-0.48, 9.708, 9.104], [-3.363, 6.935, 9.104], [-6.246, 4.161, 9.104], [-10.089, -3.606, 9.104], [-2.402, -0.277, 9.104], [-5.285, -3.051, 9.104], [-3.363, 0.832, 7.0], [-5.285, 3.051, 7.0], [-8.168, 0.277, 7.0], [-0.48, 3.606, 7.0], [-4.324, 8.044, 7.0], [-7.207, 5.27, 7.0], [-10.089, 2.496, 7.0], [-2.402, 5.825, 7.0], [-6.246, -1.942, 7.0], [-9.128, -4.716, 7.0], [-1.441, 10.818, 7.0], [-5.765, 0.555, 7.152], [-7.687, 2.774, 7.152], [0.0, 6.102, 7.152], [-2.883, 3.329, 7.152], [-6.726, 7.767, 7.152], [-9.609, 4.993, 7.152], [-1.922, 8.322, 7.152], [-4.804, 5.548, 7.152], [-8.648, -2.219, 7.152], [-0.961, 1.11, 7.152], [-3.844, -1.664, 7.152]]}, "structure_after_dft": {"cell_A": [[0.0, 12.205, 0.0], [-10.57, -6.103, 0.0], [0.0, 0.0, 28.978]], "symbols": ["Pt", "S", "S", "Pt", "S", "S", "Pt", "S", "S", "Pt", "S", "S", "Pt", "S", "S", "Pt", "S", "S", "Pt", "S", "S", "Pt", "S", "S", "Pt", "S", "S", "Pt", "S", "S", "Pt", "S", "S", "Pt", "S", "S", "Al", "Al", "Al", "Al", "Al", "Al", "Al", "Al", "Al", "Al", "Al", "Ni", "Ni", "Ni", "Ni", "Ni", "Ni", "Ni", "Ni", "Ni", "Ni", "Ni", "Al", "Al", "Al", "Al", "Al", "Al", "Al", "Al", "Al", "Al", "Al", "Ni", "Ni", "Ni", "Ni", "Ni", "Ni", "Ni", "Ni", "Ni", "Ni", "Ni", "Al", "Al", "Al", "Al", "Al", "Al", "Al", "Al", "Al", "Al", "Al", "Ni", "Ni", "Ni", "Ni", "Ni", "Ni", "Ni", "Ni", "Ni", "Ni", "Ni", "Al", "Al", "Al", "Al", "Al", "Al", "Al", "Al", "Al", "Al", "Al", "Ni", "Ni", "Ni", "Ni", "Ni", "Ni", "Ni", "Ni", "Ni", "Ni", "Ni", "Al", "Al", "Al", "Al", "Al", "Al", "Al", "Al", "Al", "Al", "Al", "Ni", "Ni", "Ni", "Ni", "Ni", "Ni", "Ni", "Ni", "Ni", "Ni", "Ni", "Al", "Al", "Al", "Al", "Al", "Al", "Al", "Al", "Al", "Al", "Al", "Ni", "Ni", "Ni", "Ni", "Ni", "Ni", "Ni", "Ni", "Ni", "Ni", "Ni"], "positions_A": [[-18.071, 1.048, 20.36], [-18.087, 3.021, 21.737], [-16.242, 2.168, 19.157], [-14.536, 1.046, 20.495], [-14.461, 3.039, 21.769], [-12.863, 1.98, 19.057], [-16.269, 4.09, 20.611], [-16.275, 6.139, 21.872], [-14.548, 5.177, 19.342], [-17.991, 7.119, 20.54], [-18.054, 9.194, 21.701], [-16.081, 8.183, 19.191], [-12.734, 4.061, 20.461], [-12.623, 6.026, 21.829], [-10.996, 4.737, 18.899], [-14.47, 7.12, 20.685], [-14.475, 9.132, 21.954], [-12.691, 8.148, 19.525], [-16.272, 10.187, 20.552], [-16.381, 12.266, 21.689], [-14.502, 11.125, 19.392], [-9.205, 4.013, 20.317], [-9.174, 6.002, 21.592], [-7.469, 5.119, 18.871], [-10.951, 7.139, 20.645], [-10.928, 9.491, 22.011], [-9.383, 8.248, 19.233], [-12.744, 10.196, 20.677], [-12.767, 12.299, 21.802], [-11.109, 11.184, 19.208], [-9.249, 10.23, 20.52], [-9.234, 12.25, 21.766], [-7.411, 11.198, 19.274], [-11.007, 13.23, 20.469], [-10.968, 15.273, 21.65], [-9.173, 14.079, 19.186], [0.004, 0.057, 17.067], [-1.942, 2.228, 17.136], [-4.791, -0.587, 17.08], [-7.673, -3.347, 17.008], [-0.959, 7.256, 17.024], [-3.826, 4.465, 17.094], [-6.755, 1.635, 17.046], [-9.574, -1.082, 17.023], [-2.911, 9.428, 17.034], [-5.738, 6.631, 17.008], [-8.695, 3.861, 17.01], [-2.402, -0.273, 16.906], [-4.407, 2.025, 17.058], [-7.204, -0.878, 17.1], [-10.02, -3.636, 17.083], [-3.332, 6.934, 16.939], [-6.313, 4.204, 16.988], [-9.141, 1.435, 17.061], [-1.354, 4.79, 17.067], [-5.298, -3.177, 17.068], [-8.147, 6.304, 16.967], [-0.519, 9.729, 16.976], [-9.128, -4.716, 15.061], [-0.48, 3.606, 15.061], [-3.363, 0.832, 15.061], [-6.246, -1.942, 15.061], [-10.089, 2.496, 15.061], [-2.402, 5.825, 15.061], [-5.285, 3.051, 15.061], [-8.168, 0.277, 15.061], [-1.441, 10.818, 15.061], [-4.324, 8.044, 15.061], [-7.207, 5.27, 15.061], [-0.961, 1.11, 15.086], [-2.883, 3.329, 15.086], [-5.765, 0.555, 15.086], [-8.648, -2.219, 15.086], [-1.922, 8.322, 15.086], [-4.804, 5.548, 15.086], [-7.687, 2.774, 15.086], [0.0, 6.102, 15.086], [-3.844, -1.664, 15.086], [-6.726, 7.767, 15.086], [-9.609, 4.993, 15.086], [-7.687, -3.329, 13.073], [-9.609, -1.11, 13.073], [-1.922, 2.219, 13.073], [-4.804, -0.555, 13.073], [-8.648, 3.883, 13.073], [-0.961, 7.212, 13.073], [-3.844, 4.438, 13.073], [-6.726, 1.664, 13.073], [-10.57, -6.102, 13.073], [-2.883, 9.431, 13.073], [-5.765, 6.657, 13.073], [-10.089, -3.606, 13.072], [-1.441, 4.716, 13.072], [-4.324, 1.942, 13.072], [-7.207, -0.832, 13.072], [-0.48, 9.708, 13.072], [-3.363, 6.935, 13.072], [-6.246, 4.161, 13.072], [-9.128, 1.387, 13.072], [-2.402, -0.277, 13.072], [-5.285, -3.051, 13.072], [-8.168, 6.38, 13.072], [-6.246, -1.942, 11.08], [-8.168, 0.277, 11.08], [-0.48, 3.606, 11.08], [-3.363, 0.832, 11.08], [-7.207, 5.27, 11.08], [-10.089, 2.496, 11.08], [-2.402, 5.825, 11.08], [-5.285, 3.051, 11.08], [-9.128, -4.716, 11.08], [-1.441, 10.818, 11.08], [-4.324, 8.044, 11.08], [-8.648, -2.219, 11.059], [0.0, 6.102, 11.059], [-2.883, 3.329, 11.059], [-5.765, 0.555, 11.059], [-9.609, 4.993, 11.059], [-1.922, 8.322, 11.059], [-4.804, 5.548, 11.059], [-7.687, 2.774, 11.059], [-0.961, 1.11, 11.059], [-3.844, -1.664, 11.059], [-6.726, 7.767, 11.059], [-4.804, -0.555, 9.069], [-6.726, 1.664, 9.069], [-9.609, -1.11, 9.069], [-1.922, 2.219, 9.069], [-5.765, 6.657, 9.069], [-8.648, 3.883, 9.069], [-0.961, 7.212, 9.069], [-3.844, 4.438, 9.069], [-7.687, -3.329, 9.069], [-10.57, -6.102, 9.069], [-2.883, 9.431, 9.069], [-7.207, -0.832, 9.101], [-9.128, 1.387, 9.101], [-1.441, 4.716, 9.101], [-4.324, 1.942, 9.101], [-8.168, 6.38, 9.101], [-0.48, 9.708, 9.101], [-3.363, 6.935, 9.101], [-6.246, 4.161, 9.101], [-10.089, -3.606, 9.101], [-2.402, -0.277, 9.101], [-5.285, -3.051, 9.101], [-3.363, 0.832, 6.997], [-5.285, 3.051, 6.997], [-8.168, 0.277, 6.997], [-0.48, 3.606, 6.997], [-4.324, 8.044, 6.997], [-7.207, 5.27, 6.997], [-10.089, 2.496, 6.997], [-2.402, 5.825, 6.997], [-6.246, -1.942, 6.997], [-9.128, -4.716, 6.997], [-1.441, 10.818, 6.997], [-5.765, 0.555, 7.194], [-7.687, 2.774, 7.194], [0.0, 6.102, 7.194], [-2.883, 3.329, 7.194], [-6.726, 7.767, 7.194], [-9.609, 4.993, 7.194], [-1.922, 8.322, 7.194], [-4.804, 5.548, 7.194], [-8.648, -2.219, 7.194], [-0.961, 1.11, 7.194], [-3.844, -1.664, 7.194]]}}], "notes_on_the_results": {"notes": ["in the first cell, the atoms of the sheet's lowest plane lie from 1.73 to 2.48 Å over the contact's top plane, and the barriers are means over places that differ by up to 1.40 eV", "in the second cell, the atoms of the sheet's lowest plane lie from 1.84 to 2.49 Å over the contact's top plane, and the barriers are means over places that differ by up to 1.28 eV", "a bond in the sheet has changed by over 10%, so the barriers only say where the free sheet's edges would lie"]}, "run_times": ["starting structure from the learned potential PET-MAD, 2 runs (146 to 168 atoms): 82 to 175 s each on 16 vCPUs (AMD EPYC).", "r²SCAN+rVV10 relaxation in our DFT code, 2 runs (146 to 168 atoms): 2,708 to 4,374 s each on 60 vCPUs (Intel Xeon).", "r²SCAN+rVV10 single point in our DFT code, 2 runs (146 to 168 atoms): 227 to 448 s each on 60 vCPUs (Intel Xeon).", "r²SCAN+rVV10 single points on the whole and its two parts in our DFT code, 2 runs (146 to 168 atoms): 226 to 437 s each on 60 vCPUs (AMD EPYC, Intel Xeon)."]}